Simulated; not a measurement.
{"formula": "Zr3Sn", "space_group": "Pm-3n", "property": "Bader charges", "method": {"name": "r²SCAN, with Bader's analysis of the density", "program": "our DFT code", "known_error": "In our tests on over 100 crystals, our DFT code's and VASP's mean charges of an element differed by 0.01 e in the median, and by about 0.3 e at most, in perchlorates, where our DFT code's match a calculation with all the electrons."}, "notes": ["A Bader charge is not an oxidation state: in a salt it's usually smaller, and in an alloy it also counts how the atoms share the space.", "Our own script averages the atoms' charges, and gives any maximum of the density on a bond between two like atoms of a non-metal or metalloid to those atoms.", "Electrons between the atoms, as in an electride, count as an atom's unless the density has a maximum there.", "The values leave out spin–orbit coupling."], "caution": "The crystal's structure or ground state is in some doubt; see the notes after the results.", "structure": {"cell": {"a": 5.637}, "sites": [["Zr", "6c", 0.25, 0, 0.5], ["Sn", "2a", 0, 0, 0]], "relaxed_in": "r²SCAN", "starting_structure": "a calculated one from the Materials Project"}, "values": {"mean_charges_e": {"Zr": 0.57, "Sn": -1.71}, "mean_basin_volumes_Å3": {"Zr": 19.7, "Sn": 30.5}}, "ground_state": {"method": "r²SCAN", "program": "our DFT code", "energy_above_hull_meV_per_atom": 24, "magnetic_order": "ferromagnetic"}, "notes_on_the_results": {"notes": ["The remaining notes are on the crystal's structure and ground state.", "DFT often gives a metal weak moments that the real one lacks, so this one's may not be real."]}, "run_times": {"this_property": ["Our DFT code, r²SCAN single point with Bader charges (8 atoms, 500 k-points, spin-polarised): 37 s on 4 vCPUs (Intel Xeon)."]}}